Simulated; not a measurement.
{"formula": "PtAg4Au3", "space_group": "C2/m", "property": "electric field gradients and quadrupole couplings", "method": {"name": "r²SCAN", "program": "dft", "known_error": "These runs use's own PAW data, which differ from the ground state's."}, "notes": ["The gradients are for atoms at rest. Vzz is the tensor's principal value of largest size. A coupling is the size of eQVzz/h, for the isotope's tabulated quadrupole moment Q (Stone, IAEA, INDC(NDS)-0833, 2021). A site's number counts its element's sites in the structure's order.", "Spin–orbit coupling is left out, which can move the gradients at and beside Pt and Au. In our tests it moved some heavy elements' by next to nothing, and Bi's in Bi₂Se₃ by over half.", "We haven't compared a gradient at Pt with measurement, so the known error doesn't cover it."], "caution": "Some of these results are doubtful; see the notes after them.", "structure": {"cell": {"a": 19.624, "b": 2.908, "c": 4.932, "beta": 104.5}, "sites": [["Pt", "2a", 0, 0, 0], ["Ag", "4i", 0.1243, 0, 0.4623], ["Ag", "4i", 0.3771, 0, 0.0349], ["Au", "2d", 0, 0.5, 0.5], ["Au", "4i", 0.2502, 0, 0.2491]], "relaxed_in": "r²SCAN", "starting_structure": "a calculated one from the Alexandria database"}, "values": {"sites": {"Pt": {"Vzz_1e21_V_per_m2": -8.21, "asymmetry": 0.63}, "Ag1": {"Vzz_1e21_V_per_m2": -4.03, "asymmetry": 0.04}, "Ag2": {"Vzz_1e21_V_per_m2": -4.53, "asymmetry": 0.36}, "Au1": {"Vzz_1e21_V_per_m2": 13.3, "asymmetry": 0.56, "Vzz_axis": "at 90° to its shortest bond (to Pt)", "isotope": "197Au", "quadrupole_coupling_size_MHz": 176, "highest_NQR_line_MHz": 92.3}, "Au2": {"Vzz_1e21_V_per_m2": 8.77, "asymmetry": 0.07, "Vzz_axis": "at 90° to its shortest bond (to Au)", "isotope": "197Au", "quadrupole_coupling_size_MHz": 116, "highest_NQR_line_MHz": 58.0}}}, "ground_state": {"method": "r²SCAN", "program": "dft", "energy_above_hull_meV_per_atom": 29, "magnetic_order": "none"}, "notes_on_the_results": {"notes": ["By Löwdin's projections in the DFT code, Au1's d orbitals hold 9.74 electrons, and dxy + dx²−y² − (dxz + dyz)/2 − dz² is −0.03, with z along the axis of Vzz; Au2's d orbitals hold 9.78 electrons, and dxy + dx²−y² − (dxz + dyz)/2 − dz² is −0.01, with z along the axis of Vzz. These counts move charge from anions to cations, so they compare only between sites with like neighbours, and to about 0.03 electron. A positive imbalance makes Vzz more positive, but uneven p orbitals, which aren't counted, often outweigh it.", "The gradient at Pt is what is left of large parts that cancel.", "The gradient at Au1 and Au2 is less sure than the known error says. Those of linear gold(I) were 11 to 38% too small, and those of square-planar gold(III) up to 1.9 mm/s off, most of all where the measured one is near zero.", "At Pt, Ag1 and Ag2, a coarser mesh of k-points may change the gradient by up to a quarter, or by 0.04 × 10²¹ V/m² where it is small."]}, "run_times": {"this_property": ["r²SCAN single point with electric field gradients (8 atoms, 3,240 k-points): 25 s on 16 vCPUs (AMD EPYC).", "r²SCAN single point with electric field gradients on a coarser k-mesh as a check (8 atoms, 1,620 k-points): 52 s on 16 vCPUs (Intel Xeon).", "r²SCAN single point (8 atoms, 640 k-points): 16 s on 16 vCPUs (AMD EPYC).", "Together these used 25 vCPU-minutes."]}}